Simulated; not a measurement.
{"material": "amorphous SiO₂/largely crystalline HfO₂ with an oxide layer of 75% Pb and 25% Cs", "family": "dipole layers between amorphous silica and largely crystalline hafnia", "design": {"dopant": "Cs", "codopant": "Pb", "share": 75}, "added_cations_1e14_per_cm2": {"Cs": 1.81, "Pb": 5.44}, "method": "Learned potentials made this structure. NEP89 quenched the two films, and PET-MAD relaxed them, and then, with every mass set to 25 u, melted the middle of the stack at 5000 K, held it at 3200 K for 4.5 ps, cooled it to 1400 K in 9 ps and then to 100 K, and relaxed it. r²SCAN at 500 eV (PAW, Γ point, dipole correction) then relaxed it for up to 12 steps, towards 0.12 eV/Å. Atoms tagged 0 stayed where the potentials put them, and those tagged 2 moved as one body. The undoped stacks' and crystalline oxides' values were calculated beforehand in the DFT code, with the same PAW files. A threshold shift is the vacuum step of a blank, which is the same stack with a layer of HfO₂, less this stack's.", "check_against_measurements": "This method missed its check: for six elements, differences between mean shifts were 0.32 V off, where 0.25 was allowed and predicting no change gives 0.44. That supports a large change's direction, and not its size. The other quantities are unchecked. No measured shift was compared for Cs. No measured shift was compared for Pb.", "limits": "There is no silicon channel, gate metal or fixed charge, and the layer was put at the interface by hand. The potentials have no explicit long-range electrostatics. PET-MAD's energies favour large dipoles more than r²SCAN's do, so it probably exaggerates differences between layers. The slab's free faces can set its gap. The melt's height is fixed by an assumed volume for each oxide, which the added thickness mostly repeats.", "note": "This is one small glass. Its step scatters from glass to glass by 0.6 to 1.2 V, depending on the layer, so only the mean of many is a prediction. A state's shares are as the DFT code divides it among the atoms, and another division would give other shares.", "zero_of_the_shifts": "The blank only adds HfO₂ to HfO₂, which should shift nothing, yet its vacuum step lies 0.26 ± 0.05 V from that of the stack with no layer, for an unknown cause. So the zero of these shifts is unsure by about that much, and those from the blank were mostly more negative than the measured ones.", "threshold_shift_of_all_cells_V": {"mean": -1.32, "standard_error": 0.08, "cells": 127, "mean_from_the_stack_with_no_layer": -1.052}, "r2SCAN": {"vacuum_step_hafnia_less_silica_eV": -0.457, "slab_gap_eV": 3.14, "highest_filled_state_shares": {"Si": 0.0, "O": 0.91, "Hf": 0.04, "Cs": 0.0, "Pb": 0.05}, "lowest_empty_state_shares": {"Si": 0.02, "O": 0.36, "Hf": 0.02, "Cs": 0.01, "Pb": 0.6}, "threshold_shift_V": -0.395, "largest_force_left_eV_per_angstrom": 0.11, "dopants": {"Cs": {"effective_coordination_number": 7.39, "oxygen_bond_angstrom": 3.153, "share_of_its_oxygens_on_Si": 0.75, "share_of_its_oxygens_on_Hf": 0.25}, "Pb": {"effective_coordination_number": 3.25, "oxygen_bond_angstrom": 2.321, "share_of_its_oxygens_on_Si": 0.21, "share_of_its_oxygens_on_Hf": 0.79}}, "Si_O_Si_bridges": 45, "oxygens_on_one_Si": 6, "O_O_bonds": 0}, "structure_from_the_learned_potentials": {"cell_angstrom": [10.5, 10.5, 30.0], "elements": "Si O Si O O O O O O Si O O O O Si Si O Si O Si O O O O Si O Si Si O O Si O O Si Si Si O O O Si O Si O O O Si Si Si Si O O O O O O O O O O O Si Si O O Si O O Si O O O O O O O Hf Hf O O Hf O O O Hf O O Hf O Hf O O Hf O Hf O O Hf Hf O O Hf O O Hf O O O O Hf Hf Hf O O O O O Hf O Hf O O O O O O O O Hf Hf O O O Hf Hf Hf O O O O O O Hf Hf O O O O Cs Pb Pb Pb O Pb O Pb Cs O Pb O", "tags": "000101000011010100011110011110011111011001010010000110010001110111100011112121111121212121212111112212112121222211122122222112111221221212221222111111111111111", "positions_angstrom": [[9.522, 5.212, 6.576], [1.116, 10.161, 7.787], [8.882, 2.516, 6.569], [2.215, 9.121, 11.435], [2.77, 6.05, 5.744], [7.953, 3.215, 12.696], [8.828, 3.955, 5.792], [6.67, 3.954, 9.142], [2.35, 8.626, 5.862], [1.227, 9.735, 6.197], [8.699, 8.97, 12.65], [6.321, 8.077, 12.103], [7.623, 1.512, 6.302], [4.588, 8.316, 10.179], [9.323, 7.994, 6.516], [3.243, 4.434, 9.326], [2.025, 3.406, 5.481], [4.542, 7.228, 9.027], [2.175, 1.933, 7.532], [3.019, 10.483, 11.259], [8.46, 1.265, 10.84], [0.529, 1.785, 9.464], [2.492, 1.133, 12.271], [5.944, 7.46, 8.208], [6.15, 8.318, 6.828], [4.583, 10.244, 11.706], [10.093, 9.333, 13.454], [9.772, 7.969, 9.666], [2.835, 0.483, 9.718], [8.635, 5.38, 7.944], [1.447, 2.0, 6.075], [6.856, 9.821, 10.361], [6.102, 2.198, 11.12], [7.92, 7.637, 12.038], [1.117, 1.683, 12.989], [0.428, 3.18, 10.287], [1.71, 0.561, 5.354], [4.219, 3.186, 9.704], [8.067, 6.334, 12.93], [3.375, 7.465, 6.312], [9.518, 6.581, 5.734], [7.453, 1.846, 12.041], [7.717, 8.217, 6.408], [4.129, 5.773, 9.699], [3.365, 7.484, 7.937], [2.111, 4.739, 6.458], [1.506, 7.677, 11.755], [8.258, 4.146, 8.919], [6.875, 0.624, 7.468], [3.033, 4.495, 7.753], [9.944, 7.774, 8.022], [1.452, 2.558, 14.263], [0.137, 0.349, 13.147], [5.924, 9.937, 6.921], [8.842, 2.826, 8.167], [9.64, 9.552, 10.041], [4.935, 7.755, 5.857], [0.576, 4.932, 6.956], [10.242, 9.147, 5.828], [0.557, 7.376, 10.436], [8.295, 10.44, 9.928], [5.747, 2.66, 9.612], [5.98, 1.523, 8.461], [0.606, 8.145, 13.092], [5.618, 9.144, 11.1], [9.495, 4.077, 10.14], [8.454, 7.35, 10.478], [1.67, 0.915, 8.684], [10.326, 1.927, 6.198], [8.086, 10.448, 8.314], [1.78, 4.112, 10.028], [2.426, 6.495, 12.163], [4.322, 8.576, 17.079], [3.333, 6.064, 18.786], [1.343, 4.682, 24.642], [8.098, 2.5, 17.599], [8.348, 6.128, 23.111], [7.191, 0.728, 13.188], [8.457, 6.285, 20.76], [9.991, 7.698, 20.478], [7.976, 3.627, 19.438], [3.626, 3.486, 17.205], [6.591, 2.292, 22.636], [8.435, 5.448, 18.614], [1.336, 2.239, 24.579], [2.638, 8.612, 19.44], [3.092, 3.535, 24.218], [6.58, 6.212, 18.883], [6.593, 3.542, 24.222], [5.555, 6.209, 16.534], [4.846, 9.933, 24.638], [2.71, 7.538, 17.394], [10.09, 7.534, 22.62], [3.033, 7.076, 20.509], [8.205, 1.122, 20.897], [6.291, 3.616, 17.073], [6.274, 8.078, 17.12], [8.133, 10.262, 19.295], [6.596, 10.262, 22.825], [8.349, 9.94, 24.636], [6.383, 2.342, 20.472], [3.096, 5.006, 22.826], [1.315, 0.837, 20.956], [6.703, 7.486, 20.51], [10.093, 10.261, 22.814], [5.191, 3.726, 19.722], [3.091, 2.285, 22.63], [1.195, 6.493, 20.978], [4.846, 0.876, 23.116], [10.096, 8.788, 24.204], [1.344, 0.873, 23.103], [10.085, 2.288, 22.624], [6.402, 8.881, 19.093], [1.11, 8.478, 16.746], [8.195, 6.888, 16.853], [8.344, 2.246, 24.588], [4.846, 6.124, 23.115], [6.655, 1.305, 18.68], [3.097, 8.787, 24.208], [6.606, 7.54, 22.629], [3.1, 7.533, 22.626], [3.098, 10.258, 22.818], [4.84, 4.685, 24.646], [10.052, 6.683, 18.667], [4.923, 6.628, 21.026], [1.346, 7.492, 24.574], [4.962, 1.006, 20.975], [9.716, 8.317, 17.178], [7.693, 10.328, 14.934], [8.356, 7.496, 24.586], [6.595, 5.012, 22.832], [8.281, 8.824, 20.825], [8.344, 0.88, 23.11], [1.345, 6.119, 23.107], [4.88, 4.811, 18.097], [4.839, 2.242, 24.592], [8.98, 4.251, 17.07], [4.851, 7.492, 24.584], [8.345, 4.69, 24.643], [10.095, 5.006, 22.822], [6.341, 9.014, 15.312], [6.601, 8.79, 24.214], [10.091, 3.536, 24.214], [1.347, 9.933, 24.629], [2.536, 6.061, 16.109], [9.371, 1.248, 18.434], [9.935, 9.164, 19.02], [3.785, 8.254, 14.13], [5.046, 1.715, 16.806], [9.556, 4.652, 12.887], [3.068, 0.497, 19.726], [8.047, 9.531, 17.209], [7.232, 5.192, 15.465], [9.541, 9.356, 15.008], [10.341, 2.424, 20.328], [3.906, 4.257, 12.893], [0.44, 2.722, 11.856], [1.626, 4.07, 16.323], [7.511, 1.492, 15.937]]}, "structure_after_r2SCAN": {"cell_angstrom": [10.5, 10.5, 30.0], "elements": "Si O Si O O O O O O Si O O O O Si Si O Si O Si O O O O Si O Si Si O O Si O O Si Si Si O O O Si O Si O O O Si Si Si Si O O O O O O O O O O O Si Si O O Si O O Si O O O O O O O Hf Hf O O Hf O O O Hf O O Hf O Hf O O Hf O Hf O O Hf Hf O O Hf O O Hf O O O O Hf Hf Hf O O O O O Hf O Hf O O O O O O O O Hf Hf O O O Hf Hf Hf O O O O O O Hf Hf O O O O Cs Pb Pb Pb O Pb O Pb Cs O Pb O", "tags": "000101000011010100011110011110011111011001010010000110010001110111100011112121111121212121212111112212112121222211122122222112111221221212221222111111111111111", "positions_angstrom": [[9.522, 5.212, 6.576], [1.116, 10.161, 7.787], [8.882, 2.516, 6.569], [2.192, 9.0, 11.439], [2.77, 6.05, 5.744], [7.984, 3.217, 12.66], [8.828, 3.955, 5.792], [6.67, 3.954, 9.142], [2.35, 8.626, 5.862], [1.227, 9.735, 6.197], [8.623, 8.938, 12.465], [6.26, 8.03, 12.02], [7.623, 1.512, 6.302], [4.556, 8.36, 10.132], [9.323, 7.994, 6.516], [3.233, 4.44, 9.326], [2.025, 3.406, 5.481], [4.542, 7.228, 9.027], [2.175, 1.933, 7.532], [2.939, 10.402, 11.286], [8.443, 1.3, 10.787], [0.528, 1.796, 9.447], [2.361, 1.03, 12.299], [5.944, 7.46, 8.208], [6.15, 8.318, 6.828], [4.515, 10.225, 11.728], [9.909, 9.348, 13.384], [9.698, 7.972, 9.641], [2.786, 0.438, 9.75], [8.635, 5.38, 7.944], [1.447, 2.0, 6.075], [6.804, 9.868, 10.352], [6.08, 2.231, 11.107], [7.854, 7.599, 11.911], [0.984, 1.638, 12.968], [0.414, 3.192, 10.267], [1.71, 0.561, 5.354], [4.204, 3.184, 9.676], [8.063, 6.3, 12.79], [3.375, 7.465, 6.312], [9.518, 6.581, 5.734], [7.444, 1.874, 11.993], [7.717, 8.217, 6.408], [4.122, 5.782, 9.708], [3.365, 7.484, 7.937], [2.111, 4.739, 6.458], [1.349, 7.625, 11.784], [8.258, 4.146, 8.919], [6.875, 0.624, 7.468], [3.033, 4.495, 7.753], [9.944, 7.774, 8.022], [1.276, 2.504, 14.259], [-0.05, 0.36, 13.075], [5.924, 9.937, 6.921], [8.842, 2.826, 8.167], [9.611, 9.553, 10.033], [4.935, 7.755, 5.857], [0.576, 4.932, 6.956], [10.242, 9.147, 5.828], [0.429, 7.348, 10.455], [8.268, 10.445, 9.929], [5.736, 2.671, 9.597], [5.98, 1.523, 8.461], [0.484, 8.184, 13.104], [5.574, 9.168, 11.087], [9.494, 4.09, 10.12], [8.328, 7.355, 10.333], [1.67, 0.915, 8.684], [10.326, 1.927, 6.198], [8.086, 10.448, 8.314], [1.771, 4.115, 10.013], [2.148, 6.346, 12.181], [3.946, 8.732, 16.836], [2.895, 6.216, 18.593], [0.876, 4.952, 24.411], [7.645, 2.717, 17.376], [7.881, 6.397, 22.881], [7.144, 0.723, 13.078], [7.982, 6.526, 20.538], [9.543, 7.913, 20.272], [7.519, 3.858, 19.202], [3.165, 3.573, 17.047], [6.124, 2.562, 22.405], [7.972, 5.672, 18.4], [0.87, 2.509, 24.349], [2.241, 8.781, 19.196], [2.625, 3.804, 23.988], [6.139, 6.493, 18.629], [6.126, 3.811, 23.992], [5.149, 6.362, 16.315], [4.379, 10.203, 24.408], [2.345, 7.694, 17.191], [9.623, 7.804, 22.39], [2.582, 7.257, 20.287], [7.753, 1.375, 20.67], [5.814, 3.766, 16.818], [5.886, 8.228, 16.951], [7.727, 10.487, 19.09], [6.129, 10.531, 22.595], [7.882, 10.209, 24.406], [5.932, 2.574, 20.256], [2.629, 5.275, 22.596], [0.85, 1.093, 20.72], [6.247, 7.74, 20.289], [9.626, 10.53, 22.584], [4.784, 3.978, 19.478], [2.624, 2.554, 22.4], [0.727, 6.727, 20.756], [4.379, 1.146, 22.886], [9.629, 9.058, 23.974], [0.877, 1.143, 22.873], [9.618, 2.558, 22.394], [5.981, 9.134, 18.865], [0.729, 8.58, 16.561], [7.789, 7.075, 16.632], [7.877, 2.516, 24.357], [4.379, 6.394, 22.884], [6.215, 1.515, 18.468], [2.631, 9.057, 23.978], [6.139, 7.81, 22.399], [2.633, 7.803, 22.395], [2.631, 10.527, 22.587], [4.373, 4.955, 24.416], [9.61, 6.87, 18.47], [4.48, 6.869, 20.8], [0.879, 7.761, 24.343], [4.487, 1.269, 20.739], [9.348, 8.465, 17.011], [7.419, 10.422, 14.909], [7.889, 7.766, 24.356], [6.128, 5.282, 22.602], [7.84, 9.063, 20.61], [7.877, 1.15, 22.879], [0.878, 6.389, 22.877], [4.41, 4.97, 17.817], [4.372, 2.512, 24.362], [8.499, 4.474, 16.815], [4.384, 7.762, 24.354], [7.878, 4.96, 24.413], [9.628, 5.276, 22.592], [6.03, 9.121, 15.124], [6.134, 9.059, 23.984], [9.625, 3.806, 23.984], [0.88, 10.203, 24.398], [2.212, 6.134, 15.973], [8.936, 1.488, 18.218], [9.543, 9.377, 18.828], [3.749, 7.928, 13.956], [4.623, 1.782, 16.659], [9.567, 4.659, 12.951], [2.604, 0.727, 19.504], [7.688, 9.729, 17.014], [6.85, 5.347, 15.228], [9.25, 9.4, 14.891], [9.907, 2.698, 20.098], [3.665, 4.072, 12.898], [0.423, 2.738, 11.832], [1.218, 4.189, 16.197], [7.077, 1.652, 15.757]]}, "run_times": ["melt and quench of 2 cells with the learned potential PET-MAD, 64 runs (159 atoms): 3,173 to 6,071 s each on 4 vCPUs (AMD EPYC).", "r²SCAN relaxation, 127 runs (159 atoms): 117 to 1,198 s each on 16 vCPUs (AMD EPYC, Intel Xeon).", "HSE06 single point, 4 runs (159 atoms): 474 to 796 s each on 16 vCPUs (AMD EPYC, Intel Xeon)."]}